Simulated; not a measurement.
{"formula": "Ir3GaAl2", "space_group": "P4/mmm", "property": "relaxed structure and formation energy", "method": {"name": "r²SCAN", "program": "our DFT code", "known_error": "On alloys and other crystals with few anions or none in our tests, it missed measured formation enthalpies by 0.05 eV per atom and volumes by 1.5% on average. Its competing phases and elements may have used one too. Put on one zero, their energies agreed within 0.13 meV per atom in nine of ten, but about one magnetic run in fifty ended in another state."}, "notes": ["A learned potential took the relaxation's first steps, and DFT finished it. No distortion of lower symmetry was looked for, except any that an order of spins or orbitals brings, so the crystal may be unstable against one.", "The values with spin–orbit coupling rest on a further run, with no atom moved. All the others leave it out. In our tests on six compounds, our DFT code and VASP differed by 0.01 eV per atom on average in the coupling's effect on the formation energy.", "The hull is built from a list of measured and predicted phases of these elements, in the same method. Most of those were relaxed by a learned potential and then loosely by DFT, which in a few left the potential's cell as it was.", "In our tests the cohesive energies of 22 transition metals missed by 0.4 eV per atom on average, and a compound carries its elements' errors in proportion.", "The states at the Fermi level are averaged over about 0.1 eV.", "A label such as Ir1 counts that element's sites, in the structure's order.", "The formation energy is relative to fcc Ir, α-Ga and fcc Al.", "Our list of phases has no other structure of this formula, so none was compared."], "structure": {"cell": {"a": 3.004, "c": 9.006}, "sites": [["Ir", "1a", 0, 0, 0], ["Ir", "2g", 0, 0, 0.3314], ["Ga", "1d", 0.5, 0.5, 0.5], ["Al", "2h", 0.5, 0.5, 0.1656]], "relaxed_in": "r²SCAN", "before_relaxation": {"source": "a calculated one from the Alexandria database", "space_group": "P4/mmm", "cell": {"a": 2.972, "c": 9.479}, "sites": [["Ir", "1a", 0, 0, 0], ["Ir", "2g", 0, 0, 0.3279], ["Ga", "1d", 0.5, 0.5, 0.5], ["Al", "2h", 0.5, 0.5, 0.1646]]}}, "values": {"formation_energy_eV_per_atom": -0.831, "energy_above_hull_meV_per_atom": 8, "cohesive_energy_eV_per_atom": 6.06, "band_gap_eV": 0.0, "states_at_fermi_level_per_eV_per_atom": 0.22, "unenhanced_sommerfeld_coefficient_mJ_per_K2_per_mol_of_atoms": 0.53, "density_g_per_cm3": 14.31, "volume_Å3_per_atom": 13.55, "magnetic_order": "none", "formation_energy_with_spin_orbit_eV_per_atom": -0.802, "band_gap_with_spin_orbit_eV": 0.0, "states_at_fermi_level_with_spin_orbit_per_eV_per_atom": 0.21, "dimensions_of_bonding": 3, "is_polar": false, "nearest_neighbours_Å": {"Ir–Al": 2.6, "Ir–Ga": 2.61}, "neighbours": {"Ir1": "8 Al at 2.60 Å and 6 Ir (2 at 2.98 and 4 at 3.00 Å)", "Ir2": "4 Al at 2.60 Å, 4 Ga at 2.61 Å and 6 Ir (1 at 2.98, 4 at 3.00 and 1 at 3.04 Å)", "Ga": "8 Ir at 2.61 Å, 4 Ga at 3.00 Å and 2 Al at 3.01 Å", "Al": "8 Ir at 2.60 Å, 5 Al (1 at 2.98 and 4 at 3.00 Å) and 1 Ga at 3.01 Å"}, "lowest_mixture_of_other_formulas": [{"formula": "IrAl", "space_group": "Pm-3m", "share_of_atoms": 0.667, "formation_energy_eV_per_atom": -1.037, "structure_is_from": "the Materials Project"}, {"formula": "IrGa", "space_group": "C2/m", "share_of_atoms": 0.333, "formation_energy_eV_per_atom": -0.441, "structure_is_by_analogy": true}], "energy_above_that_mixture_meV_per_atom": 8}, "notes_on_the_results": {"notes": ["The IrGa in the mixture lies 11 meV per atom below a measured form, which is in space group Pm-3m (COD 1523837).", "The relaxed crystal is itself among the listed phases, one from Alexandria.", "No lower state came from starting with parallel spins.", "Its electrons could fill whole bands, but these overlap the next by at least 1.04 eV."]}, "run_times": {"relaxation_and_ground_state": ["The learned potential PET-MAD, first guess at the structure, which DFT may not use (6 atoms): 13 s on 4 vCPUs (AMD EPYC).", "Our DFT code, r²SCAN single point, 5 runs (6 atoms): from 6 s (392 k-points, light settings) to 12 s (1,024 k-points) on 4 vCPUs (AMD EPYC), summing to 43 s.", "Our DFT code, r²SCAN relaxation (6 atoms, 432 k-points, 5 steps): 11 s on 4 vCPUs (AMD EPYC).", "Our DFT code, r²SCAN single point with band energies (6 atoms, 486 k-points, bands at 247 k-points): 16 s on 4 vCPUs (AMD EPYC).", "Our DFT code, r²SCAN single point with density of states (6 atoms, 288 k-points, 2,304-point k-mesh for the density of states): 11 s on 4 vCPUs (AMD EPYC).", "Our DFT code, r²SCAN+SOC single point with density of states (6 atoms, 288 k-points, 2,304-point k-mesh for the density of states): 11 s on 16 vCPUs (AMD EPYC).", "Together these used 9.2 vCPU-minutes."]}}